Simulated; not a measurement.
{"formula": "CaMgPt4", "space_group": "F-43m", "property": "optical response and colour of a metal", "method": {"name": "r²SCAN", "program": "dft", "known_error": "In our tests on 21 metals, its reflectance near 633 nm missed the measured one by 4 percentage points in the median, but by 19 to 28 in copper, TiN and AuAl₂, and in an earlier test by 38 in VN."}, "notes": ["The spectrum is that of independent particles, without local fields or spin–orbit coupling. The free electrons' damping isn't calculated, but taken as 0.1 eV. The transitions between bands are smeared by 0.1 eV, and their lifetimes, which would smooth peaks and dips, are left out.", "A reflectance is a flat surface's at normal incidence, and the colour is that of its mirror reflection in daylight. They and ε are means over polarisations. The film is free-standing and has that mean ε, and the sunlight is AM1.5G. The sphere is far smaller than the wavelength, and a value for a range is a mean over photon energy.", "The lowest plasmon is taken as the first energy at which ε₁ rises through zero with an ε₂ under 2, or under 5 if that zero is sharp."], "structure": {"cell": {"a": 7.548}, "sites": [["Ca", "4a", 0, 0, 0], ["Mg", "4c", 0.25, 0.25, 0.25], ["Pt", "16e", 0.6246, 0.6246, 0.6246]], "relaxed_in": "r²SCAN", "starting_structure": "a calculated one from the Alexandria database"}, "values": {"unscreened_plasma_energy_of_free_electrons_eV": 4.86, "lowest_plasmon_eV": null, "interband_onset_eV": null, "reflectance_percent": {"450 nm": 57, "550 nm": 57, "633 nm": 60, "650 nm": 60}, "permittivity_at_633_nm": {"ε1": -6.4, "ε2": 17}, "interband_ε2": {"0.5 eV": 80, "0.75 eV": 48, "1 eV": 40, "1.25 eV": 28, "1.5 eV": 19, "2 eV": 16, "3 eV": 11, "5 eV": 6.0}, "plasmonic_quality_−ε1/ε2_at_633_nm": 0.38, "colour_CIELAB": {"L*": 80, "a*": 0, "b*": 1, "C*": 1}, "sunlight_absorbed_by_an_opaque_piece_percent": 34, "daylight_through_a_10_nm_film_percent": 26, "absorption_of_a_small_sphere_in_water_um2_per_um3": {"400 to 700 nm": 18, "700 to 1350 nm": 5.0}, "mean_interband_ε2_from_800_to_2500_nm": 39}, "ground_state": {"method": "r²SCAN", "program": "dft", "energy_above_hull_meV_per_atom": 59, "magnetic_order": "none"}, "notes_on_the_results": {"notes": ["The mean ε₁ first rises through zero at 4.69 eV, but with an ε₂ of 5.6 that is too damped to count as a plasmon. The mean ε has no plasmon up to 24 eV.", "The mean ε₂ of the transitions between bands is already over 1 at 0.3 eV, the lowest energy that is looked at, so no onset is given.", "The absorption of a small sphere of it in water has no strong, clear peak between 0.5 and 5 eV, but rises to 69 μm² per μm³ by 5 eV. The sphere's plasmon needs ε₁ near −3.5 and a small ε₂."]}, "run_times": {"this_property": ["r²SCAN single point with independent-particle optics (6 atoms, 8×8×8 k-mesh, 105 bands, k·p interpolation between the k-points): 40 s on 4 vCPUs (AMD EPYC)."]}}